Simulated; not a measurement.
{"formula": "BaMgMnS3", "space_group": "Cmcm", "property": "orbital make-up of the electronic states", "method": {"name": "r²SCAN, with Löwdin's projections of the states", "program": "our DFT code", "known_error": "In our tests on 61 crystals, our DFT code and VASP agreed within 0.05 eV on a centre and 1 point on a share nine times in ten, but another choice of orbitals often changes a share by 10 to 60% of itself, and typically moves a centre by 0.1 eV, or by 0.3 for an early metal's d and 0.7 for a metal's p."}, "notes": ["Our DFT code projects the states on free atoms' orbitals, made orthogonal by Löwdin's method, and our own script averages over energy, so counts and shares are approximate.", "A shell's centre is the mean energy of the middle 80% of its filled states, over all its element's atoms, and its marks are the means around their 10% and 90% points. Its count includes its share of the bonds, so a formally empty shell has one too.", "Energies are from the valence-band top, and states are counted down to −12 eV, or −17 for Ba 5p and S 3p. A shell may have gaps between its marks, so its centre is a mean and needn't be a level. Weight in a distant band can pull a mark far out, and the centre too.", "The shares of the highest filled and the lowest empty state are means over any states that are degenerate with them. Those within 0.3 eV can differ, since a flatter band nearby can outweigh that state.", "The rest of the states lies in shells that aren't named, such as most elements' outer s, or in no orbital, as between the atoms. Most metals' empty p shells aren't projected on, so their neighbours' counts and shares take in part of that weight.", "The empty d shell of Ba is projected on for the shares, and not for the counts.", "The d shell of Ba is wide enough to take in part of the neighbours' states, so its weight in the filled states can be too high.", "These states are calculated without spin–orbit coupling, which would split Ba 5p.", "The remaining notes are on the crystal's structure and ground state.", "r²SCAN can choose the wrong magnetic order, or give one to a crystal that really has none."], "caution": "The crystal's structure or ground state is in some doubt; see the notes after the results.", "structure": {"cell": {"a": 4.037, "b": 13.673, "c": 9.859}, "sites": [["Ba", "4c", 0, 0.2517, 0.25], ["Mg", "4a", 0, 0, 0], ["Mn", "4c", 0, 0.5276, 0.25], ["S", "4c", 0, 0.9345, 0.25], ["S", "8f", 0, 0.3733, 0.5555]], "relaxed_in": "r²SCAN", "starting_structure": "a calculated one from the Open Quantum Materials Database"}, "values": {"filled_shells": {"Ba 5p": {"electrons_per_atom": 6.0, "centre_eV": -12.61, "lower_mark_eV": -13.4, "upper_mark_eV": -11.6}, "Mn 3d": {"electrons_per_atom": 5.4, "centre_eV": -2.36, "lower_mark_eV": -4.0, "upper_mark_eV": -0.4}, "S 3p": {"electrons_per_atom": 5.3, "centre_eV": -2.42, "lower_mark_eV": -4.2, "upper_mark_eV": -0.7}}, "shares_within_0.3_eV_of_the_valence_band_top_percent": {"S 3p": 57, "Mn 3d": 35, "Ba 5d": 4, "the rest": 4}, "shares_within_0.3_eV_of_the_conduction_band_bottom_percent": {"Ba 5d": 48, "Mn 3d": 34, "S 3p": 4, "the rest": 13}, "shares_of_the_highest_filled_state_percent": {"S 3p": 59, "Mn 3d": 35, "Ba 5d": 2, "the rest": 4}, "shares_of_the_lowest_empty_state_percent": {"Ba 5d": 55, "Mn 3d": 29, "S 3p": 2, "the rest": 14}}, "ground_state": {"method": "r²SCAN", "program": "our DFT code", "energy_above_hull_meV_per_atom": 51, "magnetic_order": "antiferromagnetic"}, "notes_on_the_results": {"notes": ["The highest energy at which Ba 5p holds most of the states is −12.12 eV, and the next band begins 0.10 eV above that.", "The remaining notes are on the crystal's structure and ground state.", "Without a U, the gap in r²SCAN of a compound with moments on an open d shell can be several times too narrow."]}, "run_times": {"this_property": ["Our DFT code, r²SCAN single point with density of states, 2 runs (24 atoms, 48 k-points, 336-point k-mesh for the density of states, spin-polarised): 62 to 84 s each on 16 vCPUs (AMD EPYC).", "Of these, the runs added for the analysis of the shells (methods run: r²SCAN) used 22 vCPU-minutes.", "Of these, the runs added for the analysis of the band edges (methods run: r²SCAN) used 17 vCPU-minutes.", "A calculation may also rest on runs that weren't added for it."]}}